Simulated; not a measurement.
{"formula": "CrRe2O8", "space_group": "C2/m", "property": "magnetic ground state among collinear orders", "method": {"name": "r²SCAN+U+rVV10 (U = 1 eV on Cr)", "program": "dft", "known_error": "On oxides and halides with a U in our tests, it told rightly whether a magnet has a net moment or is an antiferromagnet in 158 of 184, missed measured ordered moments by 0.3 μB on average, and gave an order to 10 of 11 that really have none. Its competing phases and elements may have used any of our builds. Put on one zero, their energies agreed within 0.13 meV per atom in nine of ten, but about one magnetic run in fifty ended in another state."}, "notes": ["The moments are spins alone, and a site's is that within a sphere whose radius is about 0.4 of its atom's shortest bond.", "A label such as O3 counts that element's sites, in the structure's order.", "The values with spin–orbit coupling rest on a further run, with no atom moved and the spins started along c. All the others leave it out.", "In our tests on oxides, the gap in r²SCAN with a U missed measured ones by 0.5 eV on average, and was about as often too wide as too narrow.", "With a U, an order of the d orbitals can distort a crystal far more than it really does."], "caution": "Some of these results are doubtful; see the notes after them.", "structure": {"cell": {"a": 9.564, "b": 5.822, "c": 5.292, "beta": 92.17}, "sites": [["Cr", "2a", 0, 0, 0], ["Re", "4i", 0.3411, 0, 0.3117], ["O", "4i", 0.1598, 0, 0.2956], ["O", "4i", 0.3842, 0, 0.6313], ["O", "8j", 0.1091, 0.2435, 0.8316]], "relaxed_in": "r²SCAN+U+rVV10 (U = 1 eV on Cr)", "starting_structure": "a calculated one, made by putting other elements into a structure from the Materials Project or the Crystallography Open Database and relaxing it with the learned potential PET-OMat"}, "values": {"magnetic_order": "antiferromagnetic", "kind_of_order_is_decided_in_this_method": true, "net_moment_μB_per_formula_unit": 0.0, "site_moments_μB": {"Cr": [2.84, -2.84], "Re": [0.04, -0.04], "O3": [0.03, -0.03], "O1": [0.04, -0.04]}, "with_spin_orbit": {"sizes_of_spin_moments_μB": {"Cr": 2.83}}, "without_it_on_the_same_k_points": {"sizes_of_spin_moments_μB": {"Cr": 2.84}}, "list_of_orders": [{"order": "the ground state's order (spins opposed in all of the Cr–Cr pairs at 5.29 Å and all at 5.67 Å)", "energy_meV_per_magnetic_atom": -32}, {"order": "spins opposed in none of the Cr–Cr pairs at 5.29 Å and all at 5.67 Å", "energy_meV_per_magnetic_atom": -32}, {"order": "spins opposed in none of the Cr–Cr pairs at 5.29 Å and half at 5.67 Å", "energy_meV_per_magnetic_atom": -25}, {"order": "spins opposed in all of the Cr–Cr pairs at 5.29 Å and half at 5.67 Å", "energy_meV_per_magnetic_atom": -24}, {"order": "parallel spins", "energy_meV_per_magnetic_atom": 0}]}, "ground_state": {"method": "r²SCAN+U+rVV10", "program": "dft", "energy_above_hull_meV_per_atom": 70}, "notes_on_the_results": {"notes": ["By their coarse meshes of k-points, the list's energies can be several meV off.", "The crystal's relaxation began in space group P-3m1 with 11 atoms in the primitive cell, and didn't keep that symmetry.", "Spins are opposed in all of the Cr–Cr pairs at 5.29 Å and in all at 5.60 Å.", "This is the lowest state found from 11 collinear starts. The list's distances and energies, per Cr, are from rougher runs with fewer k-points, on the structure relaxed from parallel spins. With the two compared states relaxed and with the full k-points, this state lies 36 meV per Cr below parallel spins. The list leaves out further states, from −2.2 up.", "The electrons with a U may settle in several states, and this is the lowest that a search found in this cell. The orbitals with a U have less symmetry than the starting structure, and the atoms were free to follow. A run that starts from free atoms' orbitals, with high parallel spins, ends instead in a metal. That lies 19 meV per atom above the lowest state that a search of the orbitals finds, with both on a starting guess that a learned potential had relaxed and DFT hadn't."]}}